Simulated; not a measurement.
{"series": "Guests making the same hops into vacancies of amorphous Ta₄N, in which only the guest changes", "guest": "Sn", "host": "amorphous Ta₄N", "what": "One Sn atom on a site of Ta, hopping into a vacancy of that site's element beside it. A real glass needn't diffuse by vacancies, which can close up, above all when it's warm.", "method": "Plane-wave PAW DFT in our DFT code, in neutral cells at the host's own lattice, with a Gaussian smearing of 0.1 eV and no vibrational terms. r²SCAN relaxed the atoms to about 0.025 eV/Å, and ran climbing-image elastic bands to 0.06, at the one k-point (¼, ¼, ¼) and without the program's default test that a top has only one unstable direction. Its energies are single points with a search for lower electronic states, on a shifted 2×2×2 mesh, with a smooth cutoff centred on 510 eV, and are extrapolated to no smearing. PBEsol and RPBE have the same structures, scaled to the host's volume in that functional, with no relaxation or search of their own, so a very low barrier can come out negative. They start from r²SCAN's state, or for a foreign guest from V to Ni afresh, with a moment on it.", "search": "The learned potential PET-MAD-S 1.6 tried 24 random vacancies, each with up to three of its nearest like atoms. 21 stayed open at both ends of a hop with a barrier, and each took its easiest such hop. r²SCAN ran 12 of them for the host's own atom, and these are among those that it confirmed. So they aren't a fair sample of all its sites, and probably favour that atom over a guest. A guest starts from that atom's band. The potential also relaxed three bowed paths for it, and r²SCAN ran the lowest that went another way, if that was about as low. Other neighbours' hops, and the vacancy's way back round the guest, weren't tried.", "definitions": "The substitution energy is that of exchanging a host atom for the guest, with both elements as reservoirs. It and the binding count from any lower state to which the host relaxed once its atom was put back (host_settled_by_eV). A vacancy's formation energy is against its own element too. The binding is positive where the guest makes the vacancy cheaper to form. The barrier is the path's top over its start. The activation over the host's own atom is the guest's barrier, less that atom's on the same hop and less the binding. An element's reference is its crystal, relaxed in each functional: white (β) Sn; body-centred cubic Ta. A rate is (kT/h) exp(−barrier/kT), with that prefactor assumed, for a guest that is already at the start. It ignores the hop back, and so is no rate of diffusion. Neighbours lie within 0.45 Å of the sum of the two covalent radii. Charges and volumes are Bader's, and are null where the program warned of unstable basins at or beside the guest, and for Be, whose charges proved erratic. Moments are Hirshfeld's, and in a host that is otherwise no magnet a small one on the cell alone may be an artefact. atoms_near lists those within 3.6 Å of the guest, by their x, y and z from it in Å. band is at the one k-point, and gives each image's distance of the guest from its start in Å, and its energy in eV. Of the other bands, an unfinished one was usually stopped as too high, so its top is no saddle, and one to no well ends under 0.05 eV below its top. band's_warnings are the program's own codes. estimated_change_at_a_relaxed_volume_eV comes from the pressures and the bulk modulus, and isn't included in any value.", "lab_check": "This sort of host hasn't been checked. In metallic glasses, changes between guests in the main method's mean activation over the host's own atom missed those in measured activation energies of diffusion by 105% of their size.", "known_errors": "Sites differ, and one guest's barriers in one host scatter by a median 60% of their mean. A missed path leaves a barrier too high. Twice as many bowed paths from another seed moved 48 barriers by a mean of 0.000 eV (0.0% of their mean size). Going from the one k-point to the mesh moved 1309 barriers of voids and vacancies by a mean of 0.05 eV (5% of their mean size), and a 3×3×3 mesh then moved 16 voids' barriers by a mean of 0.02 eV (1% of their mean size). VASP's r²SCAN, on the same structures, differed from 23 barriers by a mean of 0.005 eV (0.5% of their mean size). The test of a top's order left 13 voids' barriers unchanged, 12 of them in metallic glasses. Three more, in trial cells of nitrides, gave no comparison, as the repeat found a lower start. No larger cell was tried.", "the_host": {"cells": "3 periodic cells with no surface, chosen from four or five for a low energy and no strong Bragg peak, though so small a cell can be partly ordered or demixed. Learned potentials quenched them from the melt (NEP89, under 1 GPa, at about 200 K/ps; PET-MAD-S 1.6 at about 300 K/ps), with springs to keep hot anions from pairing. The learned PET-MAD-S 1.6 annealed each briefly and kept whichever of 650 or more local disturbances, swaps of unlike atoms among them, lowered it, and r²SCAN relaxed it to about zero stress. Such a glass can still settle further, and a deposited film can be more porous, less pure or crystalline.", "atoms_in_a_cell": {"N": 20, "Ta": 80}, "in_r²SCAN_without_spin": {"density_g_cm3": 15.5, "one_cell's_rough_bulk_modulus_GPa": 220, "states_at_the_Fermi_level_per_eV_and_atom": 0.56, "mean_Bader_charges_e": {"N": -1.79, "Ta": 0.45}}}, "over_the_hops": {"on_Ta_sites": {"substitution_energy_eV": {"count": 4, "mean": {"r²SCAN": 1.35, "PBEsol": 1.34, "RPBE": 1.38}, "r²SCAN's_range": [0.55, 2.48], "r²SCAN's_standard_error": 0.41, "methods'_agreement_beyond_0.05_eV": {"on_each_member's_sign": {"agree": 4, "disagree": 0}, "on_each_pair's_order": {"agree": 5, "disagree": 0, "too_close_to_tell": 1}}}, "activation_over_the_host's_own_atom_eV": {"count": 2, "mean": {"r²SCAN": -0.32, "PBEsol": -0.25, "RPBE": -0.31}, "r²SCAN's_range": [-1.4, 0.76], "r²SCAN's_standard_error": 1.08, "methods'_agreement_beyond_0.05_eV": {"on_each_member's_sign": {"agree": 2, "disagree": 0}, "on_each_pair's_order": {"agree": 1, "disagree": 0}}}}}, "hops": [{"hop": 1, "cell": 1, "between_sites_of": "Ta", "substitution_energy_eV": {"r²SCAN": 1.21, "PBEsol": 1.16, "RPBE": 1.23}, "activation_over_the_host's_own_atom_eV": {"r²SCAN": 0.76, "PBEsol": 0.79, "RPBE": 0.66}, "barrier_of_the_host's_own_atom_eV": {"r²SCAN": 1.56, "PBEsol": 1.47, "RPBE": 1.51}, "vacancy's_formation_energy_with_no_guest_eV": {"r²SCAN": 3.41, "PBEsol": 3.53, "RPBE": 2.99}, "in_r²SCAN": {"with_no_vacancy": {"distance_from_the_site_Å": 0.5, "neighbours": {"Ta": {"count": 10, "shortest_Å": 2.75, "mean_Å": 3.03}}, "charge_e": -0.53, "volume_Å³": 21.9, "moment_μB": 0.0}, "at_the_start": {"neighbours": {"Ta": {"count": 10, "shortest_Å": 2.81, "mean_Å": 3.07}}, "charge_e": -0.42, "volume_Å³": 22.9, "moment_μB": 0.0, "atoms_near": "N -2.08 1.11 -1.15; Ta 1.89 -2.07 -0.06; Ta -0.60 1.55 2.28; Ta 1.20 2.55 0.24; Ta -0.16 -1.78 2.34; Ta 2.62 0.73 -1.27; N -0.45 -0.86 -2.93; Ta 2.59 0.21 1.77; Ta -3.10 0.44 0.57; Ta -1.53 2.86 -0.09; Ta -1.65 -2.85 0.32; Ta -2.37 -0.49 -2.41; Ta -0.49 -2.79 -2.16"}, "at_the_top": {"neighbours": {"N": {"count": 3, "shortest_Å": 2.13, "mean_Å": 2.28}, "Ta": {"count": 6, "shortest_Å": 2.69, "mean_Å": 3.05}}, "charge_e": 0.82, "volume_Å³": 18.9, "moment_μB": 0.0, "atoms_near": "N -2.09 0.01 0.40; N -0.45 -1.65 -1.36; N 1.82 0.07 -1.76; Ta 1.22 1.55 1.83; Ta 2.79 -0.22 0.20; Ta -1.64 1.98 1.58; Ta -2.51 -1.55 -1.00; Ta 1.65 -2.11 -1.62; Ta 2.35 2.15 -1.51; Ta 0.27 3.49 -0.56"}, "moving_most_across_the_top": "the guest", "at_the_end": {"neighbours": {"N": {"count": 1, "shortest_Å": 2.38, "mean_Å": 2.38}, "Ta": {"count": 10, "shortest_Å": 2.83, "mean_Å": 3.06}}, "charge_e": -0.04, "volume_Å³": 20.8, "moment_μB": 0.0}, "jump_Å": 3.34, "neighbours_left_behind": 7, "other_atoms_that_moved_over_1_Å": [], "band": [[0.0, 0.0], [0.4, 0.36], [1.1, 1.5], [1.8, 2.07], [2.4, 1.75], [3.0, 1.07], [3.3, 0.8]], "moved_with_spin": false, "rise_in_the_cell's_pressure_from_start_to_top_GPa": -0.18, "estimated_change_at_a_relaxed_volume_eV": {"barrier": 0.01}}}, {"hop": 2, "cell": 1, "between_sites_of": "Ta", "no_barrier": "From both sites the guest relaxed to within 1 Å of one place, so it makes no hop between them.", "no_binding": "The guest's places with and without the vacancy are 1.3 Å apart, so the difference between two sites might count as binding.", "doubts": ["At the start, the guest lies over 1 Å from its place in the hop of the host's own atom."], "substitution_energy_eV": {"r²SCAN": 1.14, "PBEsol": 1.2, "RPBE": 1.19}, "barrier_of_the_host's_own_atom_eV": {"r²SCAN": 0.37, "PBEsol": 0.37, "RPBE": 0.33}, "vacancy's_formation_energy_with_no_guest_eV": {"r²SCAN": 1.6, "PBEsol": 1.64, "RPBE": 1.47}, "in_r²SCAN": {"with_no_vacancy": {"distance_from_the_site_Å": 0.8, "neighbours": {"Ta": {"count": 10, "shortest_Å": 2.68, "mean_Å": 3.03}}, "charge_e": -0.55, "volume_Å³": 21.9, "moment_μB": 0.0}, "at_the_start": {"neighbours": {"Ta": {"count": 8, "shortest_Å": 2.85, "mean_Å": 3.01}}, "charge_e": -0.43, "volume_Å³": 23.6, "moment_μB": 0.0, "atoms_near": "N -2.30 0.57 -1.56; Ta 2.56 1.09 0.62; Ta -0.61 -2.71 0.66; Ta 1.54 -1.30 2.08; Ta 0.37 1.39 2.57; Ta 2.38 -1.24 -1.24; Ta -2.44 -1.40 -0.99; Ta 0.41 3.07 0.16; N 0.10 2.60 -2.04; Ta -0.32 -2.17 -2.69; Ta 1.99 1.86 -2.34"}}}, {"hop": 3, "cell": 2, "between_sites_of": "Ta", "doubts": ["Some of these results are doubtful; see the notes after them."], "substitution_energy_eV": {"r²SCAN": 0.55, "PBEsol": 0.64, "RPBE": 0.66}, "activation_over_the_host's_own_atom_eV": {"r²SCAN": -1.4, "PBEsol": -1.29, "RPBE": -1.29}, "barrier_of_the_host's_own_atom_eV": {"r²SCAN": 0.56, "PBEsol": 0.56, "RPBE": 0.53}, "vacancy's_formation_energy_with_no_guest_eV": {"PBEsol": 4.45, "RPBE": 4.03}, "in_r²SCAN": {"with_no_vacancy": {"distance_from_the_site_Å": 0.3, "neighbours": {"Ta": {"count": 11, "shortest_Å": 2.76, "mean_Å": 3.03}}, "charge_e": -0.69, "volume_Å³": 22.0, "moment_μB": 0.0}, "at_the_start": {"neighbours": {"Ta": {"count": 8, "shortest_Å": 2.75, "mean_Å": 3.0}}, "charge_e": -0.47, "volume_Å³": 24.2, "moment_μB": 0.0, "atoms_near": "N 2.14 0.63 1.37; Ta 0.02 -2.68 0.62; Ta -1.83 0.92 -1.83; Ta 0.70 2.23 -1.77; Ta -2.00 -0.83 2.02; Ta 0.99 -0.30 2.82; Ta 2.90 0.68 -0.54; Ta -1.00 1.77 2.50; Ta -2.44 -2.16 -0.70; N 1.17 -2.84 -1.51; N -0.16 3.19 1.30; Ta 2.84 -2.16 -0.47"}, "at_the_top": {"neighbours": {"Ta": {"count": 9, "shortest_Å": 2.75, "mean_Å": 3.06}}, "charge_e": -0.47, "volume_Å³": 24.1, "moment_μB": 0.0, "atoms_near": "N 2.10 0.63 1.37; Ta -0.05 -2.69 0.57; Ta -1.89 0.88 -1.82; Ta 0.64 2.21 -1.78; Ta -2.07 -0.81 1.95; Ta 2.83 0.68 -0.58; Ta 0.95 -0.31 2.85; Ta -1.01 1.77 2.47; N -0.17 3.18 1.26; N 1.09 -2.84 -1.60; Ta -2.58 -2.18 -0.74; Ta 2.73 -2.10 -0.58"}, "moving_most_across_the_top": "N, 5.2 Å from the guest", "at_the_end": {"neighbours": {"N": {"count": 1, "shortest_Å": 2.52, "mean_Å": 2.52}, "Ta": {"count": 11, "shortest_Å": 2.84, "mean_Å": 3.06}}, "charge_e": -0.57, "volume_Å³": 23.3, "moment_μB": 0.0}, "jump_Å": 2.5, "neighbours_left_behind": 5, "other_atoms_that_moved_over_1_Å": ["N 1.6"], "band": [[0.0, 0.0], [0.0, 0.04], [0.1, 0.15], [0.0, -0.08], [0.4, -0.1], [1.3, -0.16], [2.0, -0.81], [2.5, -1.16]], "moved_with_spin": false, "rise_in_the_cell's_pressure_from_start_to_top_GPa": 0.04, "estimated_change_at_a_relaxed_volume_eV": {"barrier": 0.0}}, "notes_on_the_results": {"doubts": ["The motion across the top is chiefly that of other atoms, so the barrier of the hopping atom's own step may differ.", "At the end, a host atom lies over 1 Å from its place in the hop of the host's own atom."]}}, {"hop": 4, "cell": 3, "between_sites_of": "Ta", "no_barrier": "From both sites the guest relaxed to within 1 Å of one place, so it makes no hop between them.", "no_binding": "The guest's places with and without the vacancy are 3.0 Å apart, so the difference between two sites would count as binding.", "doubts": ["At the start, the guest lies over 1 Å from its place in the hop of the host's own atom."], "substitution_energy_eV": {"r²SCAN": 2.48, "PBEsol": 2.35, "RPBE": 2.44}, "barrier_of_the_host's_own_atom_eV": {"r²SCAN": 0.63, "PBEsol": 0.56, "RPBE": 0.64}, "vacancy's_formation_energy_with_no_guest_eV": {"r²SCAN": 2.87, "PBEsol": 2.98, "RPBE": 2.57}, "in_r²SCAN": {"with_no_vacancy": {"distance_from_the_site_Å": 0.1, "neighbours": {"N": {"count": 2, "shortest_Å": 2.25, "mean_Å": 2.25}, "Ta": {"count": 10, "shortest_Å": 2.69, "mean_Å": 2.93}}, "charge_e": -0.34, "volume_Å³": 19.2, "moment_μB": 0.0}, "at_the_start": {"neighbours": {"N": {"count": 1, "shortest_Å": 2.42, "mean_Å": 2.42}, "Ta": {"count": 10, "shortest_Å": 2.88, "mean_Å": 3.1}}, "charge_e": -0.32, "volume_Å³": 23.2, "moment_μB": 0.0, "atoms_near": "N 0.05 -2.36 0.56; Ta 1.37 2.53 0.11; N -1.47 1.42 -2.20; Ta 1.78 0.40 2.40; Ta -1.50 2.57 -0.48; Ta 2.91 0.04 -0.90; Ta 0.86 -2.11 -2.06; Ta -0.72 1.92 2.38; Ta -2.07 -2.34 0.41; Ta 2.24 -2.11 0.65; Ta 0.83 1.81 -2.51; Ta -1.34 -0.45 -3.01; N -2.08 0.33 2.89"}}}], "run_times": ["r²SCAN relaxations and elastic bands in our DFT code, for a hop into a vacancy, 7 runs (99 atoms): 20 to 51 s each on one H100.", "searches for lower electronic states, and single points in r²SCAN, PBEsol and RPBE, in our DFT code, 6 runs (99 to 100 atoms): 51 to 147 s each on one H200.", "a search for paths on the learned potential PET-MAD-S 1.6, 4 runs (99 atoms): 37 to 558 s each on 4 vCPUs (AMD EPYC).", "searches for lower electronic states, and single points in r²SCAN, PBEsol and RPBE, in our DFT code, 9 runs (99 to 100 atoms): 53 to 174 s each on one H100.", "r²SCAN relaxations in our DFT code, of a guest on the host's site, 4 runs (100 atoms): 206 to 551 s each on 8 vCPUs (AMD EPYC, Intel Xeon).", "r²SCAN relaxations and elastic bands in our DFT code, for a hop into a vacancy (99 atoms): 36 s on one H200.", "r²SCAN relaxation of an element's crystal in our DFT code, 2 runs (1 to 2 atoms): 11 to 33 s each on 8 vCPUs (AMD EPYC).", "PBEsol relaxation of an element's crystal in our DFT code, 2 runs (1 to 2 atoms): 8 to 26 s each on 8 vCPUs (AMD EPYC).", "RPBE relaxation of an element's crystal in our DFT code, 2 runs (1 to 2 atoms): 9 to 28 s each on 8 vCPUs (AMD EPYC)."]}